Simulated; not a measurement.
{"formula": "BeZnSn2As4", "space_group": "I-4", "property": "point defect", "of": {"defect": "O on As's site"}, "method": {"name": "r²SCAN supercell at one k-point, searched from several starting structures in PBEsol, corrected for its size, and set against HSE06's band edges", "program": "VASP 6.6.1, with our DFT code for the band edges and the permittivity, and pydefect 0.10.1 for the correction", "known_error": "Twenty donors' levels were 0.15 eV from measured ones on average, but the seven deeper than 0.1 eV were 0.4 off and the worst 1.4; formation energies were 0.5 eV off for Schottky and Frenkel pairs, nearly all in halides, and a like calculation of neutral oxygen vacancies was 0.8 eV off."}, "notes": ["Charges from +1 to −3 were calculated, in a supercell of 48 atoms whose images lie 10.7 Å apart. There, at one mean-value k-point, away from Γ, VASP relaxed 17 defect structures with PBEsol, and then, with r²SCAN, the best at each charge that the defect held. A relaxation stops, often at its first step in the second functional, once it is predicted to gain under 4 meV more in the first or 8 meV in the second, and that gain is counted. One that runs out of steps may have up to 50 meV left. The size correction (after Kumagai and Oba) uses a static permittivity of 14.3 to 14.4 by axis.", "O₂ is taken as no richer than at 1000 K and 1 bar, and all else is at 0 K.", "Only the nearest neighbours are listed, so longer bonds may be left out.", "The remaining notes are on the crystal's structure and ground state.", "With spin–orbit coupling a gap in r²SCAN is usually too narrow, so it needn't be nearer the real one than the gap without."], "values": {"host_band_gap_eV": 1.15, "stable_charges": [1, -1], "further_charges_may_be_stable": true, "transition_levels": [{"charges": "+1/-1", "above_valence_band_eV": 0.33, "below_conduction_band_eV": 0.82}], "formation_energy_with_fermi_level_at_valence_band_top_eV": {"+1": 3.71, "0": 4.04, "-1": 4.37, "-2": 5.56, "-3": 6.92}, "formation_energy_with_fermi_level_in_mid_gap_eV": 3.79, "growth_for_these_energies": {"favours_the_defect": "most", "chemical_potentials_from_elements_at_0_K_eV": {"O": -5.11, "As": -0.01}, "in_equilibrium_with": ["the phases into which the crystal would decompose, in its place", "solid BeSnAs₂ from the Materials Project", "solid SnAs (structure by analogy)", "solid BeO from the Materials Project"]}, "capture_of_a_carrier": {"charge_before": 1, "captures": "electron", "zero_phonon_line_eV": 0.82, "relaxation_energy_eV": 0.43, "mean_phonon_energy_meV": 20, "huang_rhys_factor": null, "classical_barrier_to_nonradiative_capture_eV": 0.09, "emission_peak_if_radiative_eV": 0.39, "emission_width_at_300_K_eV": 0.36}}, "structure": {"cell": {"a": 5.73, "c": 11.554}, "sites": [["Be", "2a", 0, 0, 0], ["Zn", "2c", 0, 0.5, 0.25], ["Sn", "2b", 0, 0, 0.5], ["Sn", "2d", 0, 0.5, 0.75], ["As", "8g", 0.2119, 0.2362, 0.1197]], "relaxed_in": "r²SCAN", "starting_structure": "a calculated one from the Open Quantum Materials Database"}, "ground_state": {"method": "r²SCAN", "program": "our DFT code", "energy_above_hull_meV_per_atom": 5, "magnetic_order": "none"}, "notes_on_the_results": {"notes": ["Aligned by the mean electrostatic potential, HSE06's valence-band top lies 0.19 eV below r²SCAN's, and its conduction-band bottom 0.17 eV above r²SCAN's, whose gap is 0.79 eV with the supercell's settings. These values leave out spin–orbit coupling, which narrows the ground state's gap by 0.11 eV. Unless it is said below, a deep level stays put while those edges move, so its depth changes by that edge's shift.", "The level (+1/−1) takes more than one electron at once, but there the charge 0 lies 0.00 eV higher, so near that a negative U isn't shown.", "At a charge of +1, it has 1 Be at 1.63 Å and 2 Sn at 2.22 Å, where As had 1 Be at 2.28 Å, 1 Zn at 2.45 Å and 2 Sn at 2.62 Å (of which 1 Zn is now 3.47 Å away), and lies 0.6 Å off the site. At a charge of −1, it has 1 Be at 1.57 Å, 1 Zn at 2.09 Å and 1 Sn at 2.15 Å, where As had 1 Be at 2.28 Å, 1 Zn at 2.45 Å and 2 Sn at 2.62 Å (of which 1 Sn is now 3.11 Å away), and lies 0.7 Å off the site.", "At a charge of −3 it or the atoms near it can rearrange, but the best such structure that was found misses being stable by 0.25 eV where it comes nearest: it has 1 Be at 1.49 Å, 1 Zn at 1.93 Å and 1 Sn at 2.56 Å, where As had 1 Be at 2.28 Å, 1 Zn at 2.45 Å and 2 Sn at 2.62 Å (of which 1 Sn is now 3.11 Å away), and lies 0.9 Å off the site.", "These energies put the crystal 5 meV per atom above its competing phases of other formulas, which is within the functional's error, so it is taken as level with them, which narrows the chemical potentials' range or fixes them.", "At a charge of +1 the defect can capture an electron from the conduction-band bottom, which frees 0.82 eV. The atoms then move, by 9.5 amu^½ Å in mass-weighted distance, and give 0.43 eV to phonons, so the emission peaks at 0.39 eV. Of that relaxation, 0.02 eV is the correction for the cell's size, mostly for the ions' polarisation beyond it. The motion and its forces are only those within the cell. By the forces that set off that motion, the phonons' mean energy is 20 meV, and so the Huang–Rhys factor is 21. That makes the band 0.22 eV wide at half its height in the cold, and 0.36 eV at 300 K. The two states' parabolas cross 0.09 eV up, which is the classical barrier to capture without light. Any error in HSE06's gap passes into these energies. This capture is at the level (+1/0), 0.33 eV above the valence-band top and 0.82 eV below the conduction-band bottom. That isn't among the levels above, since the state at a charge of 0 misses being stable by 0.00 eV where it comes nearest. In that state, with one unpaired electron and 39% of the atoms' spin on one Sn, it has 1 Be at 1.59 Å, 1 Zn at 2.13 Å and 1 Sn at 2.16 Å, where As had 1 Be at 2.28 Å, 1 Zn at 2.45 Å and 2 Sn at 2.62 Å (of which 1 Sn is now 3.07 Å away), and lies 0.5 Å off the site. Stiff modes rule the phonons' mean energy, and far softer ones the atoms' motion, so that Huang–Rhys factor can't be trusted. In our tests in GaN, this method's emission peaks were 0.15 to 0.9 eV too low.", "The remaining notes are on the crystal's structure and ground state.", "At its size, the gap in r²SCAN is typically 20 to 40% too narrow, by our tests, and can be under half the real one."]}, "run_times": {"this_property": ["Our DFT code, r²SCAN single point (8 atoms, 4×4×4 k-mesh): 10 s on 4 vCPUs (Intel Xeon Platinum 8488C).", "Our DFT code, HSE06 single point with band energies (8 atoms, 75 k-points, bands at 2 k-points): 56 s on 16 vCPUs (AMD EPYC).", "Our DFT code, r²SCAN single point with band energies (8 atoms, 5×5×5 k-mesh, bands at 4 k-points): 11 s on 4 vCPUs (Intel Xeon Platinum 8488C).", "Our DFT code, r²SCAN DFPT Γ-point phonons, permittivity and Born charges with their ground state (8 atoms, 200 k-points, further k-points of its own for the field's response): 5.3 min on 4 vCPUs (Intel Xeon 6975P-C).", "pydefect, finite-size charge corrections, 19 runs: 2 to 3 s each on 4 vCPUs, summing to 40 s.", "Its runs, timed or not, include those on the perfect crystal, and any on an element, but not those behind its hull of competing phases."]}}